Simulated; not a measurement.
{"formula": "NaNi4(CO3)3(OH)3·3H2O", "space_group": "P6_3", "property": "band gap and magnetic moments under pressure", "method": {"name": "r²SCAN+U+rVV10 (U = 2.4 eV on Ni), from cells of slightly less and more volume with the shape and atoms relaxed, at 0 K", "program": "dft", "known_error": "In our tests of r²SCAN on nine mostly stiff crystals without moments, the gap's dE/d ln V was on average 1.0 eV from the measured one and its dE/dP 7 meV per GPa, though a soft crystal's error per GPa can be many times that, and those tests say nothing of a magnet's slopes."}, "notes": ["The remaining notes are on the crystal's structure and ground state.", "In our tests on oxides of divalent Mn or Ni, the gap in r²SCAN with a U was mostly too narrow, by up to 1.8 eV.", "r²SCAN+U+rVV10 can choose the wrong magnetic order, or give one to a crystal that really has none."], "structure": {"cell": {"a": 10.271, "c": 6.052}, "sites": [["Na", "2a", 0, 0, -0.0029], ["Ni", "2b", "1/3", "2/3", 0.2364], ["Ni", "6c", 0.0024, 0.4878, 0.1247], ["H", "6c", 0.0283, 0.2396, 0.2193], ["H", "6c", 0.083, 0.8048, 0.2434], ["H", "6c", 0.1628, 0.4437, 0.4415], ["C", "6c", 0.2175, 0.7816, 0.8669], ["O", "6c", 0.086, 0.4217, 0.8662], ["O", "6c", 0.0923, 0.1965, 0.2492], ["O", "6c", 0.139, 0.5187, 0.3892], ["O", "6c", 0.1369, 0.7343, 0.6934], ["O", "6c", 0.1823, 0.702, 0.0453]], "relaxed_in": "r²SCAN+U+rVV10 (U = 2.4 eV on Ni)", "starting_structure": "a measured one from the Crystallography Open Database"}, "values": {"gap_slope_with_pressure_meV_per_GPa": null, "gap_slope_with_log_volume_eV": null, "least_direct_gap_slope_with_log_volume_eV": null, "log_moment_slope_with_log_volume": null, "hydrostatic_bulk_modulus_GPa": null}, "ground_state": {"method": "r²SCAN+U+rVV10", "program": "dft", "energy_above_hull_meV_per_atom": 6, "band_gap_eV": 4.11, "magnetic_order": "antiferromagnetic"}, "notes_on_the_results": {"notes": ["Under pressure the structure rearranges, with atoms moving by up to 0.13 Å, so the numbers that follow may be far off, and don't count as results. With 2% less and more volume (steps of 0.02 in ln V), and the shape and atoms relaxed, in the same magnetic order, the pressure changes by +1.53 and −1.31 GPa, which is a bulk modulus of 71.0 GPa. Each 1% of volume changes a by 0.34% and c by 0.31%. The r²SCAN+U+rVV10 gap changes by −3 meV when squeezed and by 0 meV when stretched, so dE/d ln V is 0.10 eV and dE/dP is −1.4 meV per GPa. The gap stays direct, so the least direct gap has nearly the same slope. The integral of the spin density's size, which is 0.25 μB per atom, changes by −0.05% when squeezed and by +0.05% when stretched, so d ln m/d ln V is 0.02."]}, "run_times": {"this_property": ["r²SCAN+U+rVV10 relaxation in a fixed cell, 5 runs (64 atoms, 96 k-points, spin-polarised): from 82 s (2 steps) to 8.7 min (8 steps) on 16 vCPUs (Intel Xeon), summing to 28 min.", "r²SCAN+U+rVV10 single point with band energies, 3 runs (64 atoms, 96 k-points, spin-polarised): from 2.0 min (bands at 43 k-points) to 2.4 min (bands at 45 k-points) on 16 vCPUs (Intel Xeon), summing to 6.7 min.", "Together these used 9.1 vCPU-hours."]}}